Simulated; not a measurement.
{"formula": "SrP3", "space_group": "C2/m", "property": "optical response and colour of a metal", "method": {"name": "r²SCAN", "program": "dft", "known_error": "In our tests on 21 metals, its reflectance near 633 nm missed the measured one by 4 percentage points in the median, but by 19 to 28 in copper, TiN and AuAl₂, and in an earlier test by 38 in VN."}, "notes": ["The spectrum is that of independent particles, without local fields or spin–orbit coupling. The free electrons' damping isn't calculated, but taken as 0.1 eV. The transitions between bands are smeared by 0.1 eV, and their lifetimes, which would smooth peaks and dips, are left out.", "A reflectance is a flat surface's at normal incidence, and the colour is that of its mirror reflection in daylight. They and ε are means over polarisations. The film is free-standing and has that mean ε, and the sunlight is AM1.5G. The sphere is far smaller than the wavelength, and a value for a range is a mean over photon energy.", "The remaining notes are on the crystal's structure and ground state.", "The measured crystal that matches it was made under high pressure, and may be only metastable at normal pressure."], "caution": "Some of these results are doubtful; see the notes after them.", "values": {"unscreened_plasma_energy_of_free_electrons_eV": null, "polarisation_of_plasmon_and_onset": "none, as they are those of the mean ε", "lowest_plasmon_eV": null, "interband_onset_eV": null, "reflectance_percent": {"450 nm": 37, "550 nm": 35, "633 nm": 34, "650 nm": 34}, "permittivity_at_633_nm": {"ε1": 13, "ε2": 4.3}, "interband_ε2": {"0.5 eV": 1.0, "0.75 eV": 0.87, "1 eV": 1.0, "1.25 eV": 1.5, "1.5 eV": 2.1, "2 eV": 4.3, "3 eV": 9.2, "5 eV": 12}, "colour_CIELAB": {"L*": 65, "a*": -1, "b*": -3, "C*": 3}, "sunlight_absorbed_by_an_opaque_piece_percent": 67, "daylight_through_a_10_nm_film_percent": 48, "width_of_hyperbolic_range_eV": 0.0, "absorption_of_a_small_sphere_in_water_um2_per_um3": {"400 to 700 nm": 6.0, "700 to 1350 nm": 0.94}, "mean_interband_ε2_from_800_to_2500_nm": 1.3}, "structure": {"cell": {"a": 9.2, "b": 7.342, "c": 5.748, "beta": 113.32}, "sites": [["Sr", "4i", 0.1624, 0, 0.3545], ["P", "4i", 0.4874, 0, 0.1884], ["P", "8j", 0.1406, 0.2462, 0.8216]], "relaxed_in": "r²SCAN", "starting_structure": "a measured one from the Crystallography Open Database"}, "ground_state": {"method": "r²SCAN", "program": "dft", "energy_above_hull_meV_per_atom": 0, "magnetic_order": "none"}, "notes_on_the_results": {"notes": ["In this method it is a semimetal, whose few free carriers depend on how the Fermi level is smeared. Their plasma energy comes out about 0.2 eV (0.3 along b, 0.1 at 27° from c and 0.1 at 51° from a), which is too rough to count as a value, and the plasmon gets none either.", "Up to 8 eV, the mean ε₂ of the transitions between bands has a local peak of 12 at 4.5 eV. It is already over 1 at 0.3 eV, the lowest energy that is looked at, so no onset is given. But it falls under 1 higher up. Counting only energies below 5 eV, it stays there longest from 0.51 eV, and that stretch ends at 0.98 eV.", "At 633 nm, depending on the polarisation, the reflectance runs from 32 to 35%, a contrast of 2 points by the unrounded values.", "The absorption of a small sphere of it in water has no strong, clear peak between 0.5 and 5 eV, but rises to 36 μm² per μm³ by 5 eV. The sphere's plasmon needs ε₁ near −3.5 and a small ε₂.", "From 5.24 eV to 6.43 eV, ε₁ is negative for one polarisation and positive for another. But to count as hyperbolic it has to be larger in size than ε₂ in both, and no such range is 0.05 eV wide. Within that stretch it comes nearest at 5.88 eV, where ε is −1.7 + 10i at 36° from a and 2.4 + 9.2i at 13° from c.", "The remaining notes are on the crystal's structure and ground state.", "The ground state's bands, in r²SCAN, touch or overlap only slightly, and that functional can close a real gap."]}, "run_times": {"this_property": ["r²SCAN single point with independent-particle optics (8 atoms, 175 k-points, 61 empty bands): 16 min on 4 vCPUs (AMD EPYC)."]}}